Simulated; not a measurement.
{"material": "amorphous In₆₁Ga₂₆Sn₁₃ oxide", "nominal_atomic_percent": {"Ga": 10.14, "In": 23.78, "O": 61.01, "Sn": 5.07}, "how_its_cells_were_made": "The learned potential PET-MAD-S 1.6 cooled 6 melts of about 100 atoms (starting temperature 3200 to 3600 K) at 71 to 80 K/ps, with its pressure corrected to DFT's, to 45% of their starting temperature, and then to 300 K in a few ps. VASP, in r²SCAN+rVV10 without spin, then relaxed each glass's atoms and volume at 0 K. Springs kept the hot anions from pairing. So fast a quench leaves more disorder than a real glass has, and the composition may really crystallise or unmix.", "cells": 5, "density": {"method": "The volume that VASP's r²SCAN+rVV10 gave after the learned potential's quench.", "known_error": "It was 4% from the measured density (root mean square) in 45 oxide glasses and dense films.", "g_per_cm3": 6.5}, "thermal_conductivity": {"method": "Calculated by the harmonic theory of Allen and Feldman, in r²SCAN+rVV10 without spin, by our plane-wave PAW DFT code. That relaxed each cell's atoms again at its volume, to 0.003 eV/Å, and found its force constants by perturbation theory, at 500 eV and Γ. They were interpolated to 4×4×4 wavevectors, with the long-ranged forces of the Born charges. A mode's diffusivity sums its couplings to the others by the heat flux, and we gave that sum's delta function a Gaussian's standard deviation of 1 meV, which is four spacings of the lower half of the modes. The modes have Bose–Einstein statistics, and the structure is frozen at every temperature. Anharmonicity, the long free paths of sound waves, any electrons' heat and a film's interfaces are left out.", "known_error": "It usually reads low, and it failed its check on films. For about 55 bulk oxide glasses at room temperature, it gave a median 0.8 of the measured value, and 0.65 to 1.1 for eight in ten. About a quarter of those were measured as diffusivities, which we multiplied by our own heat capacities. For 19 oxide and nitride films the median was 0.8 too, but that range was 0.5 to 1.6, and it predicted the changes between one laboratory's films no better than assuming none. In–Zn and In–Ga–Zn oxides read 0.45 to 0.75, and no oxide of Hf or Zr could be checked. Other temperatures are nearly unchecked, and the cold values can be much lower still, as Si₃N₄'s was at 100 K.", "numerical_tests": "In tests on three to fourteen oxide cells each, other k-points, a higher cutoff or HSE06 moved the value at 300 K by under 2%. Twice the atoms moved Al₂O₃'s by 2%, and SiO₂'s by −1 ± 8%. VASP's force constants, with our own sum, agreed within 3% in two cells.", "cautions": ["Some of these results are doubtful; see the notes after them."], "at_300_k_w_per_m_k": 0.78, "its_standard_error_over_the_cells": 0.004, "by_cell_at_300_k_w_per_m_k": {"1": 0.79, "2": 0.787, "3": 0.771, "4": 0.779, "5": 0.774}, "thermal_diffusivity_at_300_k_mm2_per_s": 0.311, "by_temperature_w_per_m_k": {"100 K": 0.434, "150 K": 0.572, "200 K": 0.668, "250 K": 0.734, "300 K": 0.78, "400 K": 0.836, "500 K": 0.866, "600 K": 0.884}, "notes_on_the_results": {"cautions": ["In cells 2 and 5, the Bragg reflections are near or over our limit for a glass, so there may be some crystalline order."]}}, "minimum_thermal_conductivity": {"method": "Cahill and Pohl's formula, for comparison, with the speeds of sound from Voigt's averages of VASP's r²SCAN+rVV10 elastic constants. For those a learned potential proposed how the ions follow a strain.", "known_error": "For about 75 oxides and nitrides, the value at 300 K was a median 1.0 times the measured one, and 0.7 to 1.6 for eight in ten. Such cells' Young's moduli average about a fifth under the measured ones, so the speeds are probably a tenth low.", "longitudinal_and_transverse_speeds_km_per_s": [5.15, 2.6], "at_300_k_w_per_m_k": 0.94, "at_high_temperature_w_per_m_k": 1.1}, "thermodynamics": {"method": "Our harmonic sums over the same r²SCAN+rVV10 modes of our DFT code, at constant volume.", "known_error": "They weren't checked against measurements. They leave out anharmonicity, expansion, the glass transition and the configurational entropy.", "heat_capacity_j_per_g_k": {"100 K": 0.17, "150 K": 0.248, "200 K": 0.309, "250 K": 0.353, "300 K": 0.386, "400 K": 0.426, "500 K": 0.449, "600 K": 0.463}, "vibrational_entropy_at_300_k_j_per_k_and_mole_of_atoms": 21.2, "zero_point_energy_mev_per_atom": 64.1}, "vibrations": {"method": "Our sums over the same harmonic r²SCAN+rVV10 modes and Allen–Feldman diffusivities of our DFT code, with the cells pooled. A participation ratio is 1 where all atoms share a mode's energy equally.", "known_error": "They weren't checked against measurements. In four cells of various glasses, VASP's wavenumbers agreed within about 5 cm⁻¹ (root mean square). So small a cell describes the lowest band poorly, and overstates a localised mode's participation ratio.", "columns": ["per cent of the modes", "their mean diffusivity in mm²/s", "per cent of the conductivity at 300 K", "their mean participation ratio at Γ", "per cent of the infrared intensity at Γ, by the Born charges of every cell"], "by_wavenumber_per_cm": {"0 to 50": [1.7, 0.804, 5.8, 0.2, 0.2], "50 to 100": [8.9, 0.467, 17.0, 0.27, 1.5], "100 to 150": [11.4, 0.42, 19.2, 0.32, 2.4], "150 to 200": [9.9, 0.369, 14.2, 0.37, 4.3], "200 to 250": [8.9, 0.285, 9.6, 0.38, 5.9], "250 to 300": [7.5, 0.213, 5.8, 0.36, 6.8], "300 to 350": [6.7, 0.209, 4.8, 0.32, 9.5], "350 to 400": [5.8, 0.216, 4.0, 0.26, 11.1], "400 to 450": [6.0, 0.247, 4.4, 0.25, 16.2], "450 to 500": [6.4, 0.266, 4.6, 0.26, 13.0], "500 to 550": [6.2, 0.251, 3.9, 0.26, 10.8], "550 to 600": [6.0, 0.22, 3.0, 0.23, 5.5], "600 to 650": [5.5, 0.172, 1.9, 0.19, 5.3], "650 to 700": [4.5, 0.146, 1.2, 0.14, 4.2], "700 to 750": [3.3, 0.094, 0.5, 0.09, 2.4], "750 to 800": [1.0, 0.022, 0.0, 0.03, 0.6], "800 to 850": [0.3, 0.003, 0.0, 0.02, 0.2]}}, "dielectric_response": {"method": "Perturbation theory in r²SCAN+rVV10 by our DFT code, on a shifted 2×2×2 mesh, with the ions' part from the harmonic modes at Γ. One soft mode can dominate that part in a cell, so these are medians over every cell.", "known_error": "These weren't themselves checked against measurements. In 356 oxide cells both constants were a median 2% above those of a method in VASP, whose static constant erred by about 25% against measured oxides. That one was 1.6 to 1.8 times too high for five of nine films with much La or Zr, and only 0.4 to 0.6 of the four highest measured constants, those of Nb₂O₅, SrTa₂O₆, LaLuO₃ and a bismuth borate.", "electronic_dielectric_constant": 4.26, "static_dielectric_constant": 15.0, "mean_born_charges_e": {"Ga": 3.0, "In": 3.28, "O": -2.11, "Sn": 4.05}}, "notes_on_the_results": {"remarks": ["One melt gave no relaxation. The relaxation stalled."]}, "run_times": ["r²SCAN+rVV10 relaxation, perturbation theory with a field and Allen–Feldman sums in our DFT code, 5 runs (100 atoms): 552 to 744 s each on 16 vCPUs (AMD EPYC)."]}